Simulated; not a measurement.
{"formula": "Sc10Si3As3", "space_group": "P-62m", "property": "magnetic ground state among collinear orders", "method": {"name": "r²SCAN", "program": "dft", "known_error": "On metals with no moment on V to Ni or in an f shell in our tests, it told rightly whether a magnet has a net moment or is an antiferromagnet in 4 of 7, gave moments to 7 of 18 that have no magnetic order, and made weak magnets' moments several times too large. Its competing phases and elements may have used any of our builds. Put on one zero, their energies agreed within 0.13 meV per atom in nine of ten, but about one magnetic run in fifty ended in another state."}, "values": {"magnetic_order": "none", "kind_of_order_is_decided_in_this_method": true, "net_moment_μB_per_formula_unit": 0.0}, "structure": {"cell": {"a": 7.894, "c": 5.781}, "sites": [["Sc", "3f", 0.2452, 0, 0], ["Sc", "3g", 0.7549, 0, 0.5], ["Sc", "4h", "1/3", "2/3", 0.2463], ["Si", "3f", 0.6107, 0, 0], ["As", "3g", 0.3895, 0, 0.5]], "relaxed_in": "r²SCAN", "starting_structure": "a calculated one from the Alexandria database"}, "ground_state": {"method": "r²SCAN", "program": "dft", "energy_above_hull_meV_per_atom": 0}, "notes_on_the_results": {"notes": ["No lower state came from starting with parallel or opposed spins."]}}